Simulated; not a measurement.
{"formula": "CaNi2Al", "space_group": "Pmmn", "property": "orbital make-up of the electronic states", "method": {"name": "r²SCAN, with Löwdin's projections of the states", "program": "our DFT code", "known_error": "In our tests on 61 crystals, our DFT code and VASP agreed within 0.05 eV on a centre and 1 point on a share nine times in ten, but another choice of orbitals often changes a share by 10 to 60% of itself, and typically moves a centre by 0.1 eV, or by 0.3 for an early metal's d and 0.7 for a metal's p."}, "notes": ["Our DFT code projects the states on free atoms' orbitals, made orthogonal by Löwdin's method, and our own script averages over energy, so counts and shares are approximate.", "A shell's centre is the mean energy of the middle 80% of its filled states, over all its element's atoms, and its marks are the means around their 10% and 90% points. Its count includes its share of the bonds, so a formally empty shell has one too.", "Energies are from the Fermi level, and states are counted down to −12 eV, or −17 for Al 3p. A shell may have gaps between its marks, so its centre is a mean and needn't be a level. Weight in a distant band can pull a mark far out, and the centre too.", "Densities of states are of both spins, and are converged to about 5%, except beside narrow peaks and in dips. Those at the Fermi level are averaged over about 0.1 eV, so beside a steep edge they take in its tail.", "The rest of the states lies in shells that aren't named, such as most elements' outer s, or in no orbital, as between the atoms. Most metals' empty p shells aren't projected on, so their neighbours' counts and shares take in part of that weight.", "The empty d shell of Ca is projected on for the shares, and not for the counts.", "The d shell of Ca is wide enough to take in part of the neighbours' states, so its weight at the Fermi level can be too high."], "values": {"filled_shells": {"Ni 3d": {"electrons_per_atom": 9.0, "centre_eV": -1.66, "lower_mark_eV": -2.9, "upper_mark_eV": -0.7}, "Al 3p": {"electrons_per_atom": 2.8, "centre_eV": -2.7, "lower_mark_eV": -4.8, "upper_mark_eV": -0.5}}, "states_at_the_fermi_level_per_eV_per_atom": 0.41, "mean_states_per_eV_per_atom_in_ranges_from_the_fermi_level": {"−1.5 to 0 eV": 1.65, "−0.3 to 0 eV": 0.53, "0 to 0.3 eV": 0.41, "0 to 1.5 eV": 0.48}, "shares_at_the_fermi_level_percent": {"Ni 3d": 43, "Al 3p": 31, "Ca 3d": 8, "the rest": 17}, "states_at_the_fermi_level_per_eV_per_atom_of_its_element": {"Ca 3d": 0.14, "Ni 3d": 0.35, "Al 3p": 0.51}}, "structure": {"origin_choice": 2, "cell": {"a": 4.079, "b": 6.476, "c": 5.417}, "sites": [["Ca", "2a", 0.25, 0.25, 0.1342], ["Ni", "4e", 0.25, 0.061, 0.6122], ["Al", "2b", 0.25, 0.75, 0.3684]], "relaxed_in": "r²SCAN", "starting_structure": "a calculated one from the Alexandria database"}, "ground_state": {"method": "r²SCAN", "program": "our DFT code", "energy_above_hull_meV_per_atom": 52, "magnetic_order": "none"}, "notes_on_the_results": {"notes": ["Within 1.5 eV of the Fermi level the density of states, per eV and atom and averaged over about 0.1 eV, is highest (2.47) at −1.20 eV. It stays above half of that from −1.63 to −0.53 eV, which reaches beyond those 1.5 eV. Within 1.5 eV of the Fermi level it is lowest (0.39) at +0.45 eV.", "The remaining notes are on the crystal's structure and ground state.", "Another structure of this formula, one from Alexandria in space group P6_3/mmc, lies 11 meV per atom below the crystal."]}, "run_times": {"this_property": ["Our DFT code, r²SCAN single point with density of states, 2 runs (8 atoms, 378 k-points, 1,920-point k-mesh for the density of states): 28 to 52 s each on 16 vCPUs (Intel Xeon).", "Of these, the runs added for the analysis of the shells (methods run: r²SCAN) used 7.5 vCPU-minutes.", "Of these, the runs added for the analysis of the Fermi level (methods run: r²SCAN) used 14 vCPU-minutes.", "A calculation may also rest on runs that weren't added for it."]}}